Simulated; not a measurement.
{"formula": "InSb", "space_group": "F-43m", "property": "the elastic constants, and the bulk, shear and Young's moduli", "method": {"name": "small strains, starting from the crystal as relaxed in optB86b-vdW", "program": "VASP 6.6.1", "run_in": "optB86b-vdW", "as_run": ["VASP strained the relaxed crystal, in optB86b-vdW."], "in_general": "The cell is strained slightly along each independent direction, its atoms are relaxed, and the elastic constants are read from the stresses, in the ground state's own method and magnetic order. The moduli are Hill's means for a dense polycrystal at 0 K. They say how a perfect crystal gives at first, and nothing of when it yields or breaks. Our DFT code, VASP or ABINIT gives the forces and stresses, and our own scripts fit the constants to them. Outside our DFT code they also relax the atoms, and they correct VASP's stress for its cutoff."}, "notes": ["VASP strained the relaxed crystal, in optB86b-vdW."], "structure": {"cell": {"a": 6.57}, "sites": [["In", "4a", 0, 0, 0], ["Sb", "4c", 0.25, 0.25, 0.25]], "relaxed_in": "optB86b-vdW", "starting_structure": "a measured one from the Crystallography Open Database"}, "values": {"bulk_modulus_in_GPa": 40, "shear_modulus_in_GPa": 19, "Young's_modulus_in_GPa": 50}, "notes_on_the_results": {"notes": ["Elastic constants in GPa (atoms relaxed under strains of about 2%): C₁₁ = 56.8, C₁₂ = 31.4, C₄₄ = 25.7.", "A polycrystal, by Hill's mean: bulk modulus 39.9 GPa, shear modulus 19.4 GPa, Young's modulus 50.0 GPa, Poisson's ratio 0.29."]}, "run_times": {"this_calculation": ["The learned potential PET-OMat, finite-difference Hessian to precondition DFT's relaxation, 2 runs (2 atoms): 12 to 13 s each on 4 vCPUs (AMD EPYC).", "VASP, optB86b-vdW relaxation in a fixed cell for the elastic constants, 2 runs (2 atoms, 18×18×18 k-mesh, 3 steps): 5.9 to 7.3 min each on 16 vCPUs.", "Together these used 3.6 vCPU-hours."]}}